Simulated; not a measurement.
{"formula": "Hg2SO4", "space_group": "P2/c", "property": "relaxed structure and ground state", "method": {"name": "r²SCAN", "program": "VASP 6.6.1", "in_general": "The crystal is relaxed with density functional theory in VASP, a plane-wave PAW code, using r²SCAN, a meta-GGA functional, with spin. DFT starts from a learned potential's guess (PET-MAD or PET-OMat) where that lies near the starting structure, and from the starting structure too where the guess goes far. A few collinear magnetic orders are tried wherever a moment survives, and the relaxation keeps the starting symmetry unless such an order lowers it. All this is at 0 K, for perfectly ordered crystals, without zero-point energy, spin–orbit coupling, a Hubbard U or long-range dispersion forces. VASP gives the energies, forces and stresses, and our own optimiser moves the atoms and the cell, with the stress corrected for the finite cutoff."}, "values": {"volume_Å3_per_atom": 16.9, "density_g_per_cm3": 6.98, "formation_energy_eV_per_atom": -1.048, "cohesive_energy_eV_per_atom": 3.2, "band_gap_eV": 2.48, "least_direct_gap_eV": 3.22, "magnetic_order": "none"}, "structure": {"cell": {"a": 6.306, "b": 4.462, "c": 8.418, "beta": 92.27}, "sites": [["Hg", "4g", 0.3093, 0.0658, 0.027], ["S", "2e", 0, 0.4351, 0.25], ["O", "4g", 0.0043, 0.2329, 0.1058], ["O", "4g", 0.1956, 0.3907, 0.7609]], "relaxed_in": "r²SCAN", "starting_structure": "a measured one from the Crystallography Open Database", "before_relaxation": {"space_group": "P2/c", "cell": {"a": 6.277, "b": 4.429, "c": 8.36, "beta": 91.7}, "sites": [["Hg", "4g", 0.3068, 0.0529, 0.0203], ["S", "2e", 0, 0.4326, 0.25], ["O", "4g", 0.0038, 0.228, 0.1058], ["O", "4g", 0.1943, 0.3901, 0.7586]]}}, "measured": ["Measured at 295 K: a = 6.277 Å, b = 4.429 Å, c = 8.360 Å and β = 91.70° (Weil, Acta Crystallographica E, 2014; COD 2239823). The relaxed volume is 1.9% larger. In the measured cell, the relaxed fractional coordinates put every atom within 0.09 Å of its measured place."], "notes_on_the_results": {"notes": ["Relaxed Hg₂SO₄: space group P2/c, 14 atoms in the primitive cell, 16.90 Å³ per atom, 6.98 g/cm³", "Neighbours: Hg has 3 O (1 at 2.19, 1 at 2.60 and 1 at 2.74 Å) and 1 Hg at 2.53 Å [HgO₃, with angles of 69, 76 and 82°; 1 more O at 2.94 Å]. S has 4 O (2 at 1.46 and 2 at 1.51 Å). O1 has 1 S at 1.51 Å and 2 Hg at 2.19 and 2.60 Å. O2 has 1 S at 1.46 Å and 1 Hg at 2.74 Å (S–O–Hg 122°).", "The strongest bonds, judged by their lengths, form chains, and the shortest contact between those is Hg–O at 2.60 Å.", "Formation energy: −1.048 eV per atom, from solid Hg (space group R-3m), orthorhombic S₈ (space group Fddd) and O₂ molecules.", "Cohesive energy: 3.20 eV per atom, from free atoms. The elements' own are Hg 0.45, S 2.93, O 2.81.", "Magnetism: no moments survive from a start with parallel spins.", "Band gap (r²SCAN): 2.48 eV, indirect, from the zone-boundary point k = (0.5, 0.5, 0) to the zone-boundary point k = (0.5, 0, 0). The least direct gap is 3.22 eV, at a point near k = (0.5, 0.1, 0). Here k is in the reciprocal axes of the conventional cell."]}, "run_times": {"this_calculation": ["VASP, r²SCAN single point (14 atoms, 24 k-points, spin-polarised, light settings): 3.4 min on 4 vCPUs (AMD EPYC).", "The learned potential PET-OMat, finite-difference Hessian to precondition DFT's relaxation, 2 runs (14 atoms): 9 to 10 s each on 4 vCPUs (AMD EPYC).", "VASP, r²SCAN relaxation, 2 runs (14 atoms): 3.7 min (24 k-points, 5 steps) and 3.9 min (90 k-points, 3 steps) on 16 vCPUs (AMD EPYC).", "VASP, r²SCAN single point with band energies (14 atoms, 48 k-points, bands at 122 k-points): 3.5 min on 16 vCPUs (AMD EPYC).", "Together these used 3.2 vCPU-hours."]}}